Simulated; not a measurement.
{"formula": "SrTiAsF", "space_group": "P4/nmm", "property": "a calculation that gave no result", "of": {"calculation": "magnetocrystalline anisotropy", "settings": {"functional": "r2SCAN", "self-consistent": false}}, "method": {"name": "magnetocrystalline anisotropy, for the crystal as relaxed in r²SCAN", "program": "dft"}, "notes": ["The remaining notes are on the crystal's structure and ground state.", "r²SCAN can give a metal moments that are too large, or that the real one lacks, and can choose the wrong order."], "caution": "The crystal's structure or ground state is in some doubt; see the notes after the results.", "structure": {"origin_choice": 2, "cell": {"a": 4.096, "c": 9.456}, "sites": [["Sr", "2c", 0.25, 0.25, 0.3527], ["Ti", "2a", 0.75, 0.25, 0], ["As", "2c", 0.25, 0.25, 0.8242], ["F", "2b", 0.75, 0.25, 0.5]], "relaxed_in": "r²SCAN", "starting_structure": "a calculated one from the Open Quantum Materials Database"}, "ground_state": {"method": "r²SCAN", "program": "dft", "energy_above_hull_meV_per_atom": 42, "magnetic_order": "ferromagnetic", "kind_of_order_is_decided_in_this_method": false}, "notes_on_the_results": {"notes": ["The anisotropy is not settled, since the spins' response to spin–orbit coupling could not be solved.", "The remaining notes are on the crystal's structure and ground state.", "The magnetic order is undecided, since the lowest states are too close to rank with confidence."]}, "run_times": {"this_calculation": ["r²SCAN single point with force-theorem magnetic anisotropy, stopped by an error (8 atoms, 324 k-points, spin-polarised): 80 s on 16 vCPUs (AMD EPYC)."]}}